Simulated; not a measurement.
{"formula": "MnNiRhGa", "space_group": "F-43m", "property": "orbital make-up of the electronic states", "method": {"name": "r²SCAN, with Löwdin's projections of the states", "program": "our DFT code", "known_error": "In our tests on 61 crystals, our DFT code and VASP agreed within 0.05 eV on a centre and 1 point on a share nine times in ten, but another choice of orbitals often changes a share by 10 to 60% of itself, and typically moves a centre by 0.1 eV, or by 0.3 for an early metal's d and 0.7 for a metal's p."}, "notes": ["Our DFT code projects the states on free atoms' orbitals, made orthogonal by Löwdin's method, and our own script averages over energy, so counts and shares are approximate.", "A shell's centre is the mean energy of the middle 80% of its filled states, over all its element's atoms, and its marks are the means around their 10% and 90% points. Its count includes its share of the bonds, so a formally empty shell has one too.", "Energies are from the Fermi level, and states are counted down to −12 eV, or −17 for Ga 4s and Ga 4p. A shell may have gaps between its marks, so its centre is a mean and needn't be a level. Weight in a distant band can pull a mark far out, and the centre too.", "Densities of states are of both spins, and are converged to about 5%, except beside narrow peaks and in dips. Those at the Fermi level are averaged over about 0.1 eV, so beside a steep edge they take in its tail.", "The rest of the states lies in shells that aren't named, such as most elements' outer s, or in no orbital, as between the atoms. Most metals' empty p shells aren't projected on, so their neighbours' counts and shares take in part of that weight.", "The remaining notes are on the crystal's structure and ground state.", "r²SCAN can give a metal moments that are too large, or that the real one lacks, and can choose the wrong order."], "structure": {"cell": {"a": 5.922}, "sites": [["Mn", "4a", 0, 0, 0], ["Ni", "4c", 0.25, 0.25, 0.25], ["Rh", "4d", 0.75, 0.75, 0.75], ["Ga", "4b", 0.5, 0.5, 0.5]], "relaxed_in": "r²SCAN", "starting_structure": "a calculated one from the Open Quantum Materials Database"}, "values": {"filled_shells": {"Mn 3d": {"electrons_per_atom": 5.6, "centre_eV": -2.96, "lower_mark_eV": -4.9, "upper_mark_eV": -1.2}, "Ni 3d": {"electrons_per_atom": 8.8, "centre_eV": -2.53, "lower_mark_eV": -4.2, "upper_mark_eV": -1.5}, "Rh 4d": {"electrons_per_atom": 8.5, "centre_eV": -3.13, "lower_mark_eV": -5.2, "upper_mark_eV": -1.3}, "Ga 4s": {"electrons_per_atom": 1.2, "centre_eV": -7.73, "lower_mark_eV": -9.4, "upper_mark_eV": -3.0}, "Ga 4p": {"electrons_per_atom": 2.6, "centre_eV": -4.09, "lower_mark_eV": -6.5, "upper_mark_eV": -1.2}}, "states_at_the_fermi_level_per_eV_per_atom": 0.27, "mean_states_per_eV_per_atom_in_ranges_from_the_fermi_level": {"−1.5 to 0 eV": 0.55, "−0.3 to 0 eV": 0.24, "0 to 0.3 eV": 0.34, "0 to 1.5 eV": 0.5}, "shares_at_the_fermi_level_percent": {"Rh 4d": 29, "Ni 3d": 23, "Ga 4p": 20, "Mn 3d": 14, "Ga 4s": 3, "the rest": 12}, "states_at_the_fermi_level_per_eV_per_atom_of_its_element": {"Mn 3d": 0.15, "Ni 3d": 0.24, "Rh 4d": 0.31, "Ga 4s": 0.029, "Ga 4p": 0.22}}, "ground_state": {"method": "r²SCAN", "program": "our DFT code", "energy_above_hull_meV_per_atom": 14, "magnetic_order": "ferromagnetic"}, "notes_on_the_results": {"notes": ["Within 1.5 eV of the Fermi level the density of states, per eV and atom and averaged over about 0.1 eV, is highest (1.90) at the lower end of that range. Within 1.5 eV of the Fermi level it is lowest (0.23) at −0.15 eV."]}, "run_times": {"this_property": ["Our DFT code, r²SCAN single point with density of states (4 atoms, 10×10×10 k-mesh, 19×19×19 k-mesh for the density of states, spin-polarised): 51 s on 4 vCPUs (AMD EPYC)."]}}